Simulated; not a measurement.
{"formula": "CaBe2As2", "space_group": "P-3m1", "property": "relaxed structure and formation energy", "method": {"name": "r²SCAN", "program": "dft", "known_error": "On compounds other than oxides and halides in our tests, it missed measured formation enthalpies by 0.06 eV per atom and volumes by 1.6% on average. Its competing phases and elements may have used any of our builds. Put on one zero, their energies agreed within 0.13 meV per atom in nine of ten, but about one magnetic run in fifty ended in another state."}, "notes": ["A learned potential took the relaxation's first steps, and DFT finished it. No distortion of lower symmetry was looked for, except any that an order of spins or orbitals brings, so the crystal may be unstable against one.", "The hull is built from a list of measured and predicted phases of these elements, in the same method. Most of those were relaxed by a learned potential and then loosely by DFT, which in a few left the potential's cell as it was.", "The formation energy is relative to fcc Ca, hcp Be and black As (not its usual form).", "Our list of phases has no other structure of this formula, so none was compared."], "structure": {"cell": {"a": 3.873, "c": 6.788}, "sites": [["Ca", "1a", 0, 0, 0], ["Be", "2d", "1/3", "2/3", 0.3766], ["As", "2d", "1/3", "2/3", 0.7193]], "relaxed_in": "r²SCAN", "before_relaxation": {"source": "a calculated one from the Materials Project", "space_group": "P-3m1", "cell": {"a": 3.882, "c": 6.784}, "sites": [["Ca", "1a", 0, 0, 0], ["Be", "2d", "1/3", "2/3", 0.3761], ["As", "2d", "1/3", "2/3", 0.7194]]}}, "values": {"formation_energy_eV_per_atom": -0.76, "energy_above_hull_meV_per_atom": 0, "cohesive_energy_eV_per_atom": 3.84, "band_gap_eV": 0.97, "gap_is_direct": false, "least_direct_gap_eV": 1.74, "density_g_per_cm3": 3.92, "volume_Å3_per_atom": 17.64, "magnetic_order": "none", "dimensions_of_bonding": 3, "is_polar": false, "nearest_neighbours_Å": {"Be–As": 2.33, "Ca–As": 2.94}, "neighbours": {"Ca": "6 As at 2.94 Å [CaAs₆ octahedron, angles 82 to 98°]", "Be": "4 As at 2.33 Å [BeAs₄ tetrahedron, angles 106 to 113°]", "As": "4 Be at 2.33 Å and 3 Ca at 2.94 Å"}, "shortest_distances_of_other_pairs_Å": {"Be–Be": 2.79, "Ca–Be": 3.4, "Ca–Ca": 3.87}, "lowest_mixture_of_other_formulas": [{"formula": "Be3As2", "space_group": "P-42_1m", "share_of_atoms": 0.5, "formation_energy_eV_per_atom": -0.183, "structure_is_from": "our own calculations"}, {"formula": "Ca2BeAs2", "space_group": "Ibam", "share_of_atoms": 0.5, "formation_energy_eV_per_atom": -1.127, "structure_is_from": "our own calculations"}], "energy_above_that_mixture_meV_per_atom": -105}, "notes_on_the_results": {"notes": ["Through its 6 As, Ca shares edges with 6 Ca and 6 Be, and corners with 12 Be. Through its 4 As, Be shares edges with 3 Ca and 3 Be, and corners with 6 Ca and 6 Be (Be–As–Be 113°).", "The relaxed crystal is itself among the listed phases, one from the Materials Project, and the Materials Project or the COD lists a sample in its space group.", "No moments survive from a start with parallel spins.", "The band gap is indirect, from Γ to M. The least direct gap lies at Γ.", "At its size, the gap in r²SCAN is typically 20 to 40% too narrow, by our tests, and can be under half the real one."]}, "run_times": {"relaxation_and_ground_state": ["r²SCAN single point, 2 runs (5 atoms): 4 s (450 k-points) and 8 s (144 k-points, spin-polarised) on 4 vCPUs.", "r²SCAN relaxation (5 atoms, 243 k-points, 6 steps): 7 s on 4 vCPUs (Intel Xeon Platinum 8488C).", "r²SCAN single point with band energies, 2 runs (5 atoms, 288 k-points): 3 s (bands at 9 k-points) and 7 s (bands at 162 k-points) on 4 vCPUs.", "Together these used 1.9 vCPU-minutes."]}}